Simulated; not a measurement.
{"material": "PdCu on c-BN(110)", "family": "contacts to nitride semiconductors", "design": {"semiconductor": "c-BN", "face": "(110)", "contact": "PdCu"}, "name": "PdCu on c-BN(110)", "semiconductor": "c-BN", "semiconductor_face": "(110)", "contact": "PdCu", "contact_structure": "relaxed from COD 9008813", "contact_space_group": "Pm-3m", "spin": "none, so any magnetic order is left out", "terminating_element": null, "segregated_element": null, "method": "Periodic cells of alternating semiconductor and contact, each with two interfaces and its own orientation of the contact, which takes the strain. The learned potential PET-MAD chose each cell's endings and arrangement. Our DFT code then relaxed all but the semiconductor's middle in r²SCAN (PAW, 480 eV). A barrier joins r²SCAN's Fermi level to the bulk's HSE06 band edges through the electrostatic potential in that middle, with spin–orbit coupling in the valence edge. It and the interface energy are means of the cell's two interfaces. The interface energy is against the bulk semiconductor and the strained contact, whose strain energy is the learned potential's, at the chemical potentials given, which are in the middle of any range that is left free, and against the pure element for any added atoms. That with no reservoir has each cell at the potentials that favour it least, of those that the two crystals allow. A relaxation has settled once its forces are under 0.12 eV/Å and the next step promises under 0.03 eV, or once they are under 0.35 eV/Å and two steps have gained under 0.03 eV.", "check_against_measurements": {"summary": "This method failed its comparison with measurements on such contacts. Against published electron barriers of 13 contacts on GaN and AlN, it was 1.16 eV off (root mean square), though studies of n-type and p-type layers differ by more than that among themselves. Within one study, the difference between two contacts was 1.00 eV off, which is worse than the 0.42 eV of predicting none. AlGaN₂, BN, most compounds and interface energies are unchecked. That comparison came before the search was made to favour stoichiometric faces, and a rerun of most of its cases was still worse than predicting none. The calculated gaps of GaN and AlN are 3.15 and 5.61 eV, against a measured 3.43 (Liu et al., MRS Proceedings) and 6.02 (Physical Review B 82, 075208, 2010). So these values are this method's, and aren't known to be a real contact's.", "properties": {}}, "notes": ["every interface is clean and at 0 K; the search lets the outer 3 to 4 Å of each crystal mix, which for a reactive metal can take up most or all of the contact, as that may be only 11 Å thick", "the search is short and can miss the lowest arrangement, and the barriers have no image lowering or band bending", "the k-mesh is shifted to leave out the zone's centre, so states at a band's very edge aren't sampled; a negative barrier means that the Fermi level lies in the band, and its size is rough", "VASP supplied the band edges' small steps from the k-mesh to the true extrema, and the spin–orbit shift", "in choosing the cells, any more or less N than a stoichiometric face has was priced at whichever end of the semiconductor's range of chemical potentials favours it least"], "electron_barrier_eV": 2.99, "hole_barrier_eV": 2.79, "hse06_band_gap_eV": 5.78, "interface_energy_J_per_m2": 3.57, "interface_energy_with_no_reservoir_J_per_m2": 3.61, "values_are": "means over the cells", "cells_without_a_result": 0, "barrier_standard_error_eV": 0.16, "barrier_standard_error_is": "from the 0.27 eV by which such a contact's cells usually scatter", "chemical_potentials_against_the_elements_eV": {"B": -1.32, "N": -1.32, "Pd": -0.13, "Cu": -0.13}, "cells": [{"contact_face": "(110)", "contact_strains_percent": [-1.0, -1.0], "area_angstrom2": 36.9, "formula": "B64Cu21N64Pd21", "electron_barrier_eV": 2.76, "hole_barrier_eV": 3.03, "interface_energy_J_per_m2": 3.62, "k_mesh": [6, 4, 1], "largest_force_eV_per_angstrom": 0.236, "relaxation_settled": true, "thickest_mixed_layer_angstrom": 0.0, "contact_atoms": 42, "contact_atoms_over_3.6_angstrom_from_the_semiconductors": 30, "structure_from_the_learned_potential": {"lattice_angstrom": [[5.11, 0.0, 0.0], [0.0, 7.227, 0.0], [1.236, 1.796, 35.995]], "species": ["Cu", "Cu", "Pd", "Pd", "Cu", "Pd", "Pd", "Cu", "Pd", "Pd", "Cu", "Cu", "N", "N", "N", "B", "N", "B", "B", "B", "N", "N", "B", "N", "B", "N", "B", "B", "N", "N", "N", "N", "B", "B", "B", "B", "B", "N", "B", "B", "N", "B", "N", "N", "N", "N", "B", "B", "N", "B", "N", "B", "N", "N", "N", "N", "B", "B", "B", "B", "N", "N", "N", "N", "B", "B", "B", "B", "N", "N", "N", "N", "B", "B", "B", "B", "N", "N", "N", "N", "B", "B", "B", "B", "N", "N", "N", "N", "B", "B", "B", "B", "N", "N", "N", "N", "B", "B", "B", "B", "N", "B", "B", "N", "N", "N", "B", "B", "N", "N", "B", "B", "B", "B", "N", "N", "B", "B", "B", "B", "N", "N", "N", "N", "B", "B", "N", "N", "B", "B", "N", "N", "B", "B", "B", "B", "N", "N", "N", "N", "Cu", "Cu", "Pd", "Pd", "Cu", "Pd", "Pd", "Cu", "Pd", "Pd", "Cu", "Cu", "Pd", "Pd", "Pd", "Cu", "Cu", "Cu", "Pd", "Pd", "Pd", "Cu", "Cu", "Cu", "Pd", "Pd", "Pd", "Cu", "Cu", "Cu"], "cartesian_positions_angstrom": [[4.667, 3.6, -13.849], [2.882, 6.002, -13.796], [2.112, 3.562, -13.826], [0.33, 6.03, -13.784], [1.273, 1.162, -13.574], [3.819, 1.18, -13.626], [3.86, 4.848, -11.69], [1.312, 4.83, -11.744], [0.208, 2.501, -11.645], [2.417, 7.19, -11.546], [2.747, 2.547, -11.564], [4.986, 7.184, -11.449], [5.107, 6.285, -9.56], [2.542, 6.275, -9.548], [2.567, 2.608, -9.532], [3.83, 5.506, -9.5], [0.009, 2.612, -9.506], [1.269, 5.55, -9.41], [1.284, 1.907, -9.362], [3.842, 1.911, -9.346], [3.833, 4.49, -8.328], [1.276, 4.484, -8.334], [2.561, 3.607, -8.312], [3.833, 0.845, -8.303], [5.111, 3.612, -8.306], [1.278, 0.85, -8.299], [5.111, -0.025, -8.294], [2.553, -0.021, -8.293], [2.553, 2.692, -7.019], [5.111, 6.302, -7.016], [5.107, 2.699, -7.018], [2.554, 6.305, -7.019], [3.83, 5.409, -7.001], [1.282, 5.407, -6.998], [1.272, 1.799, -6.987], [3.835, 1.798, -6.985], [2.548, 3.609, -5.736], [3.829, 4.506, -5.747], [5.109, 3.606, -5.734], [5.107, -0.006, -5.731], [1.271, 4.509, -5.748], [2.559, -0.01, -5.733], [3.83, 0.897, -5.74], [1.279, 0.892, -5.742], [5.107, 2.705, -4.467], [2.551, 2.704, -4.47], [1.278, 5.42, -4.464], [3.831, 5.421, -4.462], [2.553, 6.323, -4.466], [1.274, 1.804, -4.458], [-0.001, 6.322, -4.465], [3.831, 1.806, -4.457], [3.832, 4.517, -3.194], [3.832, 0.903, -3.194], [1.278, 4.517, -3.194], [1.278, 0.903, -3.194], [0.0, 0.0, -3.194], [0.0, 3.613, -3.194], [2.555, 0.0, -3.194], [2.555, 3.613, -3.194], [0.0, 6.323, -1.916], [0.0, 2.71, -1.916], [2.555, 6.323, -1.916], [2.555, 2.71, -1.916], [1.278, 1.807, -1.916], [1.278, 5.42, -1.916], [3.832, 1.807, -1.916], [3.832, 5.42, -1.916], [1.278, 0.903, -0.639], [1.278, 4.517, -0.639], [3.832, 0.903, -0.639], [3.832, 4.517, -0.639], [2.555, 3.613, -0.639], [2.555, 7.227, -0.639], [5.11, 3.613, -0.639], [5.11, 7.227, -0.639], [2.555, 2.71, 0.639], [2.555, 6.323, 0.639], [0.0, 2.71, 0.639], [0.0, 6.323, 0.639], [3.832, 5.42, 0.639], [3.832, 1.807, 0.639], [1.278, 5.42, 0.639], [1.278, 1.807, 0.639], [3.832, 4.517, 1.916], [3.832, 0.903, 1.916], [1.278, 4.517, 1.916], [1.278, 0.903, 1.916], [0.0, 0.0, 1.916], [0.0, 3.613, 1.916], [2.555, 0.0, 1.916], [2.555, 3.613, 1.916], [0.0, 6.323, 3.194], [0.0, 2.71, 3.194], [2.555, 6.323, 3.194], [2.555, 2.71, 3.194], [1.278, 1.807, 3.194], [1.278, 5.42, 3.194], [3.832, 1.807, 3.194], [3.832, 5.42, 3.194], [1.282, 0.905, 4.466], [2.562, 3.611, 4.465], [5.112, 0.008, 4.462], [3.827, 0.9, 4.463], [1.282, 4.512, 4.466], [3.841, 4.511, 4.468], [5.117, 3.61, 4.458], [2.554, 0.0, 4.46], [2.562, 2.702, 5.746], [-0.008, 6.323, 5.746], [3.832, 5.417, 5.732], [1.287, 1.801, 5.735], [3.836, 1.798, 5.731], [1.266, 5.416, 5.735], [2.549, 6.314, 5.744], [5.115, 2.7, 5.739], [0.0, 3.609, 6.979], [2.549, 3.613, 6.986], [5.102, -0.012, 7.01], [2.554, -0.011, 6.998], [3.833, 4.511, 7.02], [3.825, 0.886, 7.017], [1.275, 0.882, 7.018], [1.27, 4.51, 7.017], [1.268, 1.786, 8.294], [3.824, 1.792, 8.289], [2.547, 2.662, 8.296], [-0.007, 2.661, 8.295], [3.837, 5.422, 8.318], [1.276, 5.424, 8.309], [5.108, 6.3, 8.338], [2.554, 6.296, 8.332], [0.003, 3.724, 9.343], [2.559, 3.714, 9.363], [2.541, 0.138, 9.411], [5.103, 0.096, 9.504], [1.283, 4.419, 9.507], [3.839, 4.422, 9.534], [1.27, 0.876, 9.561], [3.814, 0.865, 9.544], [1.148, 1.779, 11.444], [4.026, 4.366, 11.563], [3.688, 1.786, 11.538], [1.486, 4.324, 11.647], [2.581, 6.655, 11.715], [0.018, 6.667, 11.686], [-0.013, 2.995, 13.62], [2.552, 2.974, 13.574], [1.602, 0.615, 13.772], [3.359, 5.388, 13.813], [4.154, 0.595, 13.792], [0.804, 5.419, 13.85], [1.719, 4.148, 15.848], [3.259, 1.798, 15.838], [-0.116, 6.604, 15.928], [4.288, 4.139, 15.842], [0.691, 1.806, 15.842], [2.435, 6.604, 15.916], [-0.075, 2.972, 17.989], [1.52, 0.591, 17.997], [3.394, 5.361, 17.992], [2.483, 2.964, 17.996], [4.056, 0.616, 18.001], [0.853, 5.345, 17.995], [3.237, 1.791, 20.158], [-0.12, 6.592, 20.068], [1.705, 4.138, 20.14], [0.667, 1.802, 20.142], [2.431, 6.591, 20.075], [4.276, 4.127, 20.134]]}, "structure_relaxed_in_r2scan": {"lattice_angstrom": [[5.11, 0.0, 0.0], [0.0, 7.227, 0.0], [1.253, 1.804, 35.975]], "species": ["Cu", "Cu", "Pd", "Pd", "Cu", "Pd", "Pd", "Cu", "Pd", "Pd", "Cu", "Cu", "N", "N", "N", "B", "N", "B", "B", "B", "N", "N", "B", "N", "B", "N", "B", "B", "N", "N", "N", "N", "B", "B", "B", "B", "B", "N", "B", "B", "N", "B", "N", "N", "N", "N", "B", "B", "N", "B", "N", "B", "N", "N", "N", "N", "B", "B", "B", "B", "N", "N", "N", "N", "B", "B", "B", "B", "N", "N", "N", "N", "B", "B", "B", "B", "N", "N", "N", "N", "B", "B", "B", "B", "N", "N", "N", "N", "B", "B", "B", "B", "N", "N", "N", "N", "B", "B", "B", "B", "N", "B", "B", "N", "N", "N", "B", "B", "N", "N", "B", "B", "B", "B", "N", "N", "B", "B", "B", "B", "N", "N", "N", "N", "B", "B", "N", "N", "B", "B", "N", "N", "B", "B", "B", "B", "N", "N", "N", "N", "Cu", "Cu", "Pd", "Pd", "Cu", "Pd", "Pd", "Cu", "Pd", "Pd", "Cu", "Cu", "Pd", "Pd", "Pd", "Cu", "Cu", "Cu", "Pd", "Pd", "Pd", "Cu", "Cu", "Cu", "Pd", "Pd", "Pd", "Cu", "Cu", "Cu"], "cartesian_positions_angstrom": [[4.627, 3.568, -13.811], [2.894, 5.984, -13.781], [2.075, 3.558, -13.784], [0.339, 5.988, -13.773], [1.267, 1.131, -13.593], [3.816, 1.144, -13.619], [3.83, 4.815, -11.627], [1.284, 4.816, -11.68], [0.253, 2.463, -11.63], [2.331, 7.171, -11.535], [2.797, 2.503, -11.58], [4.898, 7.15, -11.464], [5.098, 6.314, -9.543], [2.542, 6.307, -9.53], [2.567, 2.635, -9.524], [3.824, 5.519, -9.526], [0.007, 2.636, -9.501], [1.267, 5.56, -9.465], [1.284, 1.907, -9.406], [3.84, 1.923, -9.368], [3.831, 4.508, -8.329], [1.277, 4.508, -8.337], [2.56, 3.631, -8.335], [3.833, 0.879, -8.297], [5.109, 3.641, -8.332], [1.277, 0.879, -8.3], [5.108, -0.001, -8.309], [2.552, 0.007, -8.31], [2.552, 2.717, -7.015], [5.112, 6.319, -7.015], [5.11, 2.717, -7.016], [2.555, 6.321, -7.018], [3.833, 5.422, -7.022], [1.279, 5.425, -7.016], [1.276, 1.814, -7.007], [3.831, 1.818, -7.001], [2.556, 3.616, -5.745], [3.833, 4.513, -5.747], [5.108, 3.615, -5.746], [5.11, -0.003, -5.742], [1.277, 4.513, -5.747], [2.556, -0.004, -5.743], [3.832, 0.904, -5.742], [1.278, 0.901, -5.743], [5.111, 2.712, -4.468], [2.555, 2.71, -4.469], [1.277, 5.42, -4.469], [3.832, 5.42, -4.471], [2.554, 6.321, -4.467], [1.278, 1.808, -4.467], [-0.001, 6.321, -4.467], [3.834, 1.81, -4.465], [3.832, 4.517, -3.194], [3.832, 0.903, -3.194], [1.278, 4.517, -3.194], [1.278, 0.903, -3.194], [0.0, 0.0, -3.194], [0.0, 3.613, -3.194], [2.555, 0.0, -3.194], [2.555, 3.613, -3.194], [0.0, 6.323, -1.916], [0.0, 2.71, -1.916], [2.555, 6.323, -1.916], [2.555, 2.71, -1.916], [1.278, 1.807, -1.916], [1.278, 5.42, -1.916], [3.832, 1.807, -1.916], [3.832, 5.42, -1.916], [1.278, 0.903, -0.639], [1.278, 4.517, -0.639], [3.832, 0.903, -0.639], [3.832, 4.517, -0.639], [2.555, 3.613, -0.639], [2.555, 7.227, -0.639], [5.11, 3.613, -0.639], [5.11, 7.227, -0.639], [2.555, 2.71, 0.639], [2.555, 6.323, 0.639], [0.0, 2.71, 0.639], [0.0, 6.323, 0.639], [3.832, 5.42, 0.639], [3.832, 1.807, 0.639], [1.278, 5.42, 0.639], [1.278, 1.807, 0.639], [3.832, 4.517, 1.916], [3.832, 0.903, 1.916], [1.278, 4.517, 1.916], [1.278, 0.903, 1.916], [0.0, 0.0, 1.916], [0.0, 3.613, 1.916], [2.555, 0.0, 1.916], [2.555, 3.613, 1.916], [0.0, 6.323, 3.194], [0.0, 2.71, 3.194], [2.555, 6.323, 3.194], [2.555, 2.71, 3.194], [1.278, 1.807, 3.194], [1.278, 5.42, 3.194], [3.832, 1.807, 3.194], [3.832, 5.42, 3.194], [1.275, 0.903, 4.469], [2.556, 3.616, 4.466], [5.108, 0.002, 4.469], [3.831, 0.904, 4.47], [1.28, 4.519, 4.469], [3.833, 4.518, 4.468], [5.112, 3.617, 4.466], [2.554, 0.003, 4.469], [2.557, 2.711, 5.744], [-0.001, 6.326, 5.748], [3.832, 5.426, 5.743], [1.278, 1.808, 5.743], [3.835, 1.806, 5.744], [1.276, 5.426, 5.744], [2.554, 6.324, 5.748], [5.11, 2.713, 5.744], [-0.003, 3.63, 7.002], [2.553, 3.626, 7.007], [5.112, 0.0, 7.029], [2.557, 0.003, 7.019], [3.828, 4.529, 7.014], [3.834, 0.899, 7.014], [1.28, 0.898, 7.011], [1.276, 4.529, 7.014], [1.274, 1.802, 8.307], [3.829, 1.808, 8.309], [2.555, 2.683, 8.294], [-0.001, 2.683, 8.294], [3.839, 5.434, 8.339], [1.276, 5.444, 8.336], [5.108, 6.31, 8.333], [2.555, 6.31, 8.339], [0.007, 3.726, 9.368], [2.562, 3.708, 9.404], [2.545, 0.136, 9.466], [5.103, 0.098, 9.527], [1.285, 4.436, 9.502], [3.844, 4.437, 9.526], [1.267, 0.893, 9.544], [3.819, 0.884, 9.531], [1.065, 1.74, 11.461], [4.072, 4.32, 11.582], [3.608, 1.764, 11.529], [1.529, 4.283, 11.635], [2.558, 6.635, 11.678], [-0.006, 6.631, 11.629], [-0.02, 2.956, 13.618], [2.543, 2.94, 13.594], [1.606, 0.574, 13.772], [3.337, 5.372, 13.784], [4.16, 0.573, 13.779], [0.778, 5.384, 13.814], [1.698, 4.133, 15.833], [3.268, 1.77, 15.838], [-0.105, 6.576, 15.905], [4.263, 4.122, 15.824], [0.702, 1.783, 15.84], [2.45, 6.574, 15.9], [-0.086, 2.955, 17.986], [1.541, 0.566, 17.989], [3.386, 5.34, 17.986], [2.47, 2.949, 17.988], [4.083, 0.58, 17.991], [0.843, 5.331, 17.985], [3.256, 1.768, 20.14], [-0.105, 6.569, 20.071], [1.688, 4.13, 20.14], [0.69, 1.78, 20.136], [2.45, 6.568, 20.075], [4.253, 4.118, 20.146]]}}, {"contact_face": "(100)", "contact_strains_percent": [6.7, -2.5], "area_angstrom2": 46.2, "formula": "B75Cu20N75Pd25", "electron_barrier_eV": 3.14, "hole_barrier_eV": 2.65, "interface_energy_J_per_m2": 3.64, "rough_electron_barriers_at_the_semiconductors_upper_and_lower_faces_from_the_field_in_its_middle_eV": [3.3, 2.98], "k_mesh": [6, 4, 1], "largest_force_eV_per_angstrom": 0.348, "relaxation_settled": true, "thickest_mixed_layer_angstrom": 0.0, "contact_atoms": 45, "contact_atoms_over_3.6_angstrom_from_the_semiconductors": 28, "structure_from_the_learned_potential": {"lattice_angstrom": [[2.555, 3.613, 0.0], [-7.665, 7.227, 0.0], [0.289, 0.717, 33.244]], "species": ["Pd", "Pd", "Pd", "Pd", "Pd", "Cu", "Cu", "Cu", "Cu", "Cu", "Pd", "Pd", "Pd", "Pd", "Pd", "N", "N", "N", "N", "N", "B", "B", "B", "B", "B", "B", "B", "N", "N", "N", "N", "B", "B", "N", "B", "B", "N", "N", "B", "N", "N", "N", "B", "B", "B", "B", "B", "B", "N", "N", "N", "B", "N", "N", "B", "N", "N", "N", "N", "N", "B", "B", "B", "B", "B", "N", "N", "N", "N", "N", "B", "B", "B", "B", "B", "N", "N", "N", "N", "N", "B", "B", "B", "B", "B", "N", "N", "N", "N", "N", "B", "B", "B", "B", "B", "N", "N", "N", "N", "N", "B", "B", "B", "B", "B", "N", "N", "N", "N", "N", "B", "B", "B", "B", "B", "N", "N", "N", "N", "N", "B", "B", "B", "B", "B", "B", "N", "N", "N", "B", "N", "B", "B", "B", "N", "B", "B", "B", "B", "N", "N", "N", "N", "B", "N", "B", "N", "B", "N", "N", "B", "B", "N", "N", "B", "B", "B", "B", "B", "B", "N", "N", "N", "N", "N", "Pd", "Pd", "Pd", "Pd", "Pd", "Cu", "Cu", "Cu", "Cu", "Cu", "Pd", "Pd", "Pd", "Pd", "Pd", "Cu", "Cu", "Cu", "Cu", "Cu", "Pd", "Pd", "Pd", "Pd", "Pd", "Cu", "Cu", "Cu", "Cu", "Cu"], "cartesian_positions_angstrom": [[-4.281, 8.024, -13.153], [-0.613, 2.431, -13.14], [-5.012, 10.656, -13.176], [-3.837, 5.057, -13.16], [-1.068, 5.247, -13.139], [-2.484, 6.842, -11.794], [-5.582, 6.285, -11.797], [-2.415, 3.443, -11.698], [-6.288, 8.866, -11.718], [0.69, 4.149, -11.68], [-3.876, 5.096, -10.385], [-1.126, 5.282, -10.321], [-4.208, 8.004, -10.394], [-4.954, 10.624, -10.33], [-0.616, 2.434, -10.106], [1.284, 4.476, -8.296], [-1.288, 4.468, -8.286], [-3.842, 4.437, -8.29], [-3.83, 8.045, -8.26], [-6.376, 8.065, -8.254], [-0.001, 3.706, -8.225], [0.01, 0.121, -8.152], [-5.121, 7.373, -8.091], [-2.557, 3.762, -8.087], [-2.558, 7.362, -8.073], [1.278, 1.806, -7.039], [-1.268, 1.799, -7.049], [-2.56, 2.688, -7.052], [0.009, 2.693, -7.054], [-5.113, 9.91, -7.04], [-2.561, 6.284, -7.047], [-1.275, 5.413, -7.025], [-3.841, 9.039, -7.03], [-5.112, 6.289, -7.048], [-3.842, 5.418, -7.027], [0.005, 3.608, -5.739], [-1.272, 4.517, -5.744], [-6.394, 8.123, -5.747], [-0.002, -0.003, -5.731], [1.279, 4.513, -5.751], [-3.836, 8.125, -5.744], [-3.836, 4.518, -5.747], [-5.118, 7.232, -5.718], [-2.549, 3.622, -5.717], [-2.559, 7.229, -5.711], [-1.274, 5.418, -4.46], [1.276, 1.802, -4.466], [-3.835, 9.036, -4.462], [-2.56, 2.71, -4.476], [0.001, 2.706, -4.476], [-5.115, 6.323, -4.472], [-1.278, 1.808, -4.467], [-5.114, 9.932, -4.475], [-2.553, 6.317, -4.47], [-3.836, 5.428, -4.458], [-3.832, 8.13, -3.194], [-1.278, 4.517, -3.194], [-3.832, 4.517, -3.194], [-6.387, 8.13, -3.194], [1.278, 4.517, -3.194], [-5.11, 7.227, -3.194], [-2.555, 3.613, -3.194], [-2.555, 7.227, -3.194], [-7.665, 7.227, -3.194], [0.0, 3.613, -3.194], [-5.11, 6.323, -1.916], [-2.555, 2.71, -1.916], [-2.555, 6.323, -1.916], [-5.11, 9.936, -1.916], [0.0, 2.71, -1.916], [-3.832, 9.033, -1.916], [-1.278, 5.42, -1.916], [-3.832, 5.42, -1.916], [-6.387, 9.033, -1.916], [-1.278, 1.807, -1.916], [-3.832, 8.13, -0.639], [-1.278, 4.517, -0.639], [-3.832, 4.517, -0.639], [-6.387, 8.13, -0.639], [1.278, 4.517, -0.639], [-5.11, 7.227, -0.639], [-2.555, 3.613, -0.639], [-2.555, 7.227, -0.639], [-7.665, 7.227, -0.639], [0.0, 3.613, -0.639], [-5.11, 6.323, 0.639], [-2.555, 2.71, 0.639], [-2.555, 6.323, 0.639], [-5.11, 9.936, 0.639], [0.0, 2.71, 0.639], [-3.832, 9.033, 0.639], [-1.278, 5.42, 0.639], [-3.832, 5.42, 0.639], [-6.387, 9.033, 0.639], [-1.278, 1.807, 0.639], [-3.832, 8.13, 1.916], [-1.278, 4.517, 1.916], [-3.832, 4.517, 1.916], [-6.387, 8.13, 1.916], [1.278, 4.517, 1.916], [-5.11, 7.227, 1.916], [-2.555, 3.613, 1.916], [-2.555, 7.227, 1.916], [-7.665, 7.227, 1.916], [0.0, 3.613, 1.916], [-5.11, 6.323, 3.194], [-2.555, 2.71, 3.194], [-2.555, 6.323, 3.194], [-5.11, 9.936, 3.194], [0.0, 2.71, 3.194], [-3.832, 9.033, 3.194], [-1.278, 5.42, 3.194], [-3.832, 5.42, 3.194], [-6.387, 9.033, 3.194], [-1.278, 1.807, 3.194], [-3.835, 8.128, 4.467], [1.276, 4.511, 4.465], [-1.281, 4.513, 4.471], [-3.833, 4.516, 4.469], [-6.384, 8.129, 4.467], [-5.11, 7.228, 4.465], [-0.002, 3.611, 4.466], [0.004, 0.003, 4.463], [-2.556, 7.23, 4.464], [-2.557, 3.612, 4.47], [-3.837, 9.032, 5.733], [-0.008, 2.707, 5.746], [-5.114, 6.318, 5.746], [-5.114, 9.936, 5.747], [1.272, 1.806, 5.735], [-2.556, 6.32, 5.745], [-1.279, 1.798, 5.74], [-1.278, 5.415, 5.743], [-3.833, 5.415, 5.74], [-2.556, 2.706, 5.753], [-5.118, 7.229, 6.983], [-2.557, 7.226, 6.995], [-0.012, -0.002, 6.997], [-0.004, 3.604, 7.007], [1.267, 4.509, 7.016], [-6.397, 8.121, 7.019], [-3.838, 8.12, 7.016], [-1.277, 4.51, 7.024], [-2.554, 3.613, 7.013], [-3.837, 4.508, 7.023], [-3.841, 9.028, 8.293], [-5.116, 6.282, 8.307], [1.272, 1.816, 8.302], [-5.111, 9.897, 8.315], [-0.004, 2.679, 8.314], [-3.832, 5.408, 8.302], [-1.281, 1.8, 8.325], [-2.56, 6.299, 8.319], [-2.559, 2.692, 8.323], [-1.278, 5.412, 8.311], [-5.121, 7.357, 9.351], [-2.562, 7.342, 9.422], [-0.01, 0.131, 9.375], [0.004, 3.726, 9.44], [-2.57, 3.714, 9.483], [1.282, 4.446, 9.519], [-6.388, 8.056, 9.519], [-3.85, 8.062, 9.553], [-3.847, 4.477, 9.577], [-1.282, 4.475, 9.567], [-0.823, 5.973, 11.32], [-0.306, 3.168, 11.564], [-7.191, 7.819, 11.592], [-3.662, 5.736, 11.439], [-3.913, 8.777, 11.612], [-2.235, 4.122, 12.896], [-2.263, 7.432, 12.914], [0.976, 4.961, 12.944], [-5.946, 9.64, 12.985], [-5.238, 7.041, 12.976], [-3.614, 5.699, 14.34], [-3.93, 8.777, 14.358], [-0.329, 3.192, 14.382], [-0.855, 5.937, 14.356], [-7.246, 7.802, 14.37], [-5.958, 9.592, 15.796], [-5.26, 7.021, 15.783], [-2.274, 7.503, 15.795], [-2.2, 4.146, 15.809], [-1.551, 1.334, 15.807], [-7.234, 7.765, 17.214], [-3.964, 8.736, 17.229], [-3.609, 5.743, 17.224], [-0.846, 5.955, 17.236], [-0.309, 3.174, 17.225], [-5.981, 9.572, 18.643], [-5.287, 6.987, 18.66], [-2.237, 7.547, 18.669], [-2.165, 4.163, 18.654], [-1.549, 1.312, 18.633]]}, "structure_relaxed_in_r2scan": {"lattice_angstrom": [[2.555, 3.613, 0.0], [-7.665, 7.227, 0.0], [0.313, 0.782, 33.21]], "species": ["Pd", "Pd", "Pd", "Pd", "Pd", "Cu", "Cu", "Cu", "Cu", "Cu", "Pd", "Pd", "Pd", "Pd", "Pd", "N", "N", "N", "N", "N", "B", "B", "B", "B", "B", "B", "B", "N", "N", "N", "N", "B", "B", "N", "B", "B", "N", "N", "B", "N", "N", "N", "B", "B", "B", "B", "B", "B", "N", "N", "N", "B", "N", "N", "B", "N", "N", "N", "N", "N", "B", "B", "B", "B", "B", "N", "N", "N", "N", "N", "B", "B", "B", "B", "B", "N", "N", "N", "N", "N", "B", "B", "B", "B", "B", "N", "N", "N", "N", "N", "B", "B", "B", "B", "B", "N", "N", "N", "N", "N", "B", "B", "B", "B", "B", "N", "N", "N", "N", "N", "B", "B", "B", "B", "B", "N", "N", "N", "N", "N", "B", "B", "B", "B", "B", "B", "N", "N", "N", "B", "N", "B", "B", "B", "N", "B", "B", "B", "B", "N", "N", "N", "N", "B", "N", "B", "N", "B", "N", "N", "B", "B", "N", "N", "B", "B", "B", "B", "B", "B", "N", "N", "N", "N", "N", "Pd", "Pd", "Pd", "Pd", "Pd", "Cu", "Cu", "Cu", "Cu", "Cu", "Pd", "Pd", "Pd", "Pd", "Pd", "Cu", "Cu", "Cu", "Cu", "Cu", "Pd", "Pd", "Pd", "Pd", "Pd", "Cu", "Cu", "Cu", "Cu", "Cu"], "cartesian_positions_angstrom": [[-4.37, 7.94, -13.121], [-0.666, 2.405, -13.111], [-5.108, 10.586, -13.145], [-3.829, 5.119, -13.118], [-1.012, 5.35, -13.108], [-2.488, 6.901, -11.773], [-5.685, 6.189, -11.76], [-2.329, 3.585, -11.667], [-6.383, 8.775, -11.702], [0.616, 4.137, -11.637], [-3.867, 5.11, -10.342], [-1.059, 5.495, -10.213], [-4.329, 7.901, -10.337], [-5.068, 10.539, -10.286], [-0.622, 2.472, -10.023], [1.286, 4.506, -8.29], [-1.29, 4.484, -8.276], [-3.838, 4.462, -8.271], [-3.822, 8.092, -8.242], [-6.367, 8.1, -8.242], [0.001, 3.702, -8.262], [0.016, 0.138, -8.191], [-5.11, 7.39, -8.125], [-2.556, 3.738, -8.151], [-2.56, 7.372, -8.102], [1.278, 1.827, -7.058], [-1.264, 1.816, -7.063], [-2.552, 2.706, -7.047], [0.007, 2.714, -7.045], [-5.112, 9.933, -7.044], [-2.555, 6.314, -7.04], [-1.27, 5.434, -7.056], [-3.841, 9.072, -7.049], [-5.111, 6.314, -7.048], [-3.838, 5.444, -7.05], [0.008, 3.623, -5.756], [-1.272, 4.533, -5.75], [-6.392, 8.135, -5.734], [-0.001, 0.006, -5.748], [1.282, 4.529, -5.746], [-3.842, 8.141, -5.743], [-3.83, 4.526, -5.749], [-5.119, 7.24, -5.732], [-2.545, 3.629, -5.742], [-2.562, 7.249, -5.728], [-1.273, 5.425, -4.47], [1.272, 1.807, -4.47], [-3.84, 9.036, -4.467], [-2.553, 2.718, -4.478], [-0.001, 2.716, -4.476], [-5.115, 6.322, -4.47], [-1.274, 1.809, -4.472], [-5.114, 9.936, -4.471], [-2.556, 6.327, -4.475], [-3.836, 5.425, -4.468], [-3.832, 8.13, -3.194], [-1.278, 4.517, -3.194], [-3.832, 4.517, -3.194], [-6.387, 8.13, -3.194], [1.278, 4.517, -3.194], [-5.11, 7.227, -3.194], [-2.555, 3.613, -3.194], [-2.555, 7.227, -3.194], [-7.665, 7.227, -3.194], [0.0, 3.613, -3.194], [-5.11, 6.323, -1.916], [-2.555, 2.71, -1.916], [-2.555, 6.323, -1.916], [-5.11, 9.936, -1.916], [0.0, 2.71, -1.916], [-3.832, 9.033, -1.916], [-1.278, 5.42, -1.916], [-3.832, 5.42, -1.916], [-6.387, 9.033, -1.916], [-1.278, 1.807, -1.916], [-3.832, 8.13, -0.639], [-1.278, 4.517, -0.639], [-3.832, 4.517, -0.639], [-6.387, 8.13, -0.639], [1.278, 4.517, -0.639], [-5.11, 7.227, -0.639], [-2.555, 3.613, -0.639], [-2.555, 7.227, -0.639], [-7.665, 7.227, -0.639], [0.0, 3.613, -0.639], [-5.11, 6.323, 0.639], [-2.555, 2.71, 0.639], [-2.555, 6.323, 0.639], [-5.11, 9.936, 0.639], [0.0, 2.71, 0.639], [-3.832, 9.033, 0.639], [-1.278, 5.42, 0.639], [-3.832, 5.42, 0.639], [-6.387, 9.033, 0.639], [-1.278, 1.807, 0.639], [-3.832, 8.13, 1.916], [-1.278, 4.517, 1.916], [-3.832, 4.517, 1.916], [-6.387, 8.13, 1.916], [1.278, 4.517, 1.916], [-5.11, 7.227, 1.916], [-2.555, 3.613, 1.916], [-2.555, 7.227, 1.916], [-7.665, 7.227, 1.916], [0.0, 3.613, 1.916], [-5.11, 6.323, 3.194], [-2.555, 2.71, 3.194], [-2.555, 6.323, 3.194], [-5.11, 9.936, 3.194], [0.0, 2.71, 3.194], [-3.832, 9.033, 3.194], [-1.278, 5.42, 3.194], [-3.832, 5.42, 3.194], [-6.387, 9.033, 3.194], [-1.278, 1.807, 3.194], [-3.832, 8.122, 4.469], [1.286, 4.511, 4.463], [-1.277, 4.516, 4.473], [-3.826, 4.512, 4.468], [-6.389, 8.131, 4.467], [-5.114, 7.223, 4.47], [0.003, 3.613, 4.473], [0.004, -0.008, 4.47], [-2.549, 7.219, 4.479], [-2.55, 3.606, 4.477], [-3.822, 9.027, 5.749], [0.002, 2.707, 5.747], [-5.102, 6.319, 5.745], [-5.102, 9.927, 5.745], [1.279, 1.807, 5.746], [-2.555, 6.313, 5.755], [-1.277, 1.805, 5.742], [-1.272, 5.416, 5.761], [-3.829, 5.408, 5.753], [-2.552, 2.708, 5.754], [-5.11, 7.224, 7.01], [-2.545, 7.225, 7.028], [0.006, 0.008, 7.005], [0.012, 3.615, 7.024], [1.286, 4.523, 7.01], [-6.38, 8.135, 7.018], [-3.832, 8.122, 7.022], [-1.273, 4.507, 7.028], [-2.552, 3.607, 7.039], [-3.824, 4.518, 7.032], [-3.828, 9.041, 8.318], [-5.105, 6.299, 8.315], [1.282, 1.824, 8.332], [-5.1, 9.913, 8.307], [0.014, 2.703, 8.323], [-3.824, 5.414, 8.337], [-1.262, 1.824, 8.339], [-2.551, 6.309, 8.32], [-2.543, 2.703, 8.333], [-1.268, 5.429, 8.338], [-5.109, 7.345, 9.4], [-2.569, 7.302, 9.52], [0.005, 0.135, 9.388], [0.026, 3.743, 9.468], [-2.552, 3.716, 9.528], [1.305, 4.48, 9.524], [-6.375, 8.073, 9.528], [-3.847, 8.089, 9.533], [-3.838, 4.49, 9.579], [-1.258, 4.497, 9.573], [-0.674, 6.119, 11.296], [-0.368, 3.198, 11.516], [-7.314, 7.812, 11.537], [-3.586, 5.992, 11.248], [-3.988, 8.778, 11.561], [-2.197, 4.353, 12.863], [-2.189, 7.601, 12.853], [0.943, 4.934, 12.946], [-6.021, 9.619, 12.982], [-5.323, 7.016, 12.919], [-3.584, 5.868, 14.311], [-3.975, 8.74, 14.323], [-0.403, 3.206, 14.357], [-0.787, 6.103, 14.315], [-7.29, 7.778, 14.348], [-6.016, 9.576, 15.768], [-5.338, 6.991, 15.774], [-2.218, 7.653, 15.782], [-2.14, 4.348, 15.788], [-1.597, 1.338, 15.773], [-7.302, 7.766, 17.196], [-4.031, 8.722, 17.224], [-3.577, 5.888, 17.218], [-0.767, 6.124, 17.215], [-0.349, 3.21, 17.205], [-6.042, 9.56, 18.63], [-5.366, 6.959, 18.661], [-2.195, 7.679, 18.663], [-2.096, 4.353, 18.646], [-1.585, 1.335, 18.622]]}}, {"contact_face": "(110)", "contact_strains_percent": [5.0, 5.0], "area_angstrom2": 27.7, "formula": "B48Cu14N48Pd14", "electron_barrier_eV": 3.08, "hole_barrier_eV": 2.7, "interface_energy_J_per_m2": 3.45, "k_mesh": [6, 4, 1], "largest_force_eV_per_angstrom": 0.349, "relaxation_settled": true, "thickest_mixed_layer_angstrom": 0.0, "contact_atoms": 28, "contact_atoms_over_3.6_angstrom_from_the_semiconductors": 20, "structure_from_the_learned_potential": {"lattice_angstrom": [[2.555, 3.613, 0.0], [-5.11, 3.613, 0.0], [-3.817, 0.015, 35.047]], "species": ["Pd", "Cu", "Cu", "Pd", "Pd", "Cu", "Cu", "Pd", "N", "N", "N", "B", "B", "B", "N", "N", "N", "B", "B", "B", "N", "N", "N", "B", "B", "B", "B", "B", "B", "N", "N", "N", "B", "B", "N", "N", "B", "N", "N", "N", "N", "B", "B", "B", "N", "N", "N", "B", "B", "B", "N", "N", "N", "B", "B", "B", "N", "N", "N", "B", "B", "B", "N", "N", "N", "B", "B", "B", "N", "N", "N", "B", "B", "B", "N", "N", "N", "B", "B", "B", "N", "N", "B", "B", "B", "N", "B", "B", "B", "N", "N", "N", "B", "B", "B", "N", "N", "N", "B", "B", "B", "N", "N", "N", "Pd", "Cu", "Cu", "Pd", "Pd", "Cu", "Cu", "Pd", "Pd", "Pd", "Cu", "Cu", "Pd", "Pd", "Cu", "Cu", "Pd", "Pd", "Cu", "Cu"], "cartesian_positions_angstrom": [[1.38, 4.161, -13.551], [-1.263, 3.31, -13.496], [-3.695, 5.011, -13.458], [-1.231, 5.953, -13.419], [-0.01, 2.259, -11.572], [-2.606, 6.888, -11.47], [0.09, 4.922, -11.476], [-2.428, 4.17, -11.304], [-2.566, 2.651, -9.582], [-2.575, 6.284, -9.552], [-0.003, 2.636, -9.482], [-1.309, 5.503, -9.469], [1.274, 1.911, -9.409], [-1.283, 1.924, -9.405], [-3.838, 4.476, -8.318], [1.263, 4.494, -8.306], [-1.294, 4.486, -8.314], [-0.012, -0.003, -8.301], [-2.566, 3.595, -8.294], [-0.01, 3.622, -8.294], [-2.562, 6.316, -7.016], [-2.56, 2.694, -7.016], [-0.012, 2.702, -7.009], [-1.284, 5.413, -7.003], [1.271, 1.797, -6.991], [-1.286, 1.8, -6.988], [-0.004, 3.612, -5.727], [-0.008, -0.003, -5.732], [-2.56, 3.606, -5.734], [-1.286, 4.507, -5.746], [-3.839, 4.503, -5.739], [-1.282, 0.895, -5.742], [1.277, 1.804, -4.457], [-1.284, 1.803, -4.458], [-2.56, 2.71, -4.467], [-0.005, 2.705, -4.466], [-1.28, 5.418, -4.46], [-2.558, 6.323, -4.47], [-1.278, 4.517, -3.194], [-3.832, 4.517, -3.194], [-1.278, 0.903, -3.194], [-2.555, 3.613, -3.194], [-5.11, 3.613, -3.194], [0.0, 3.613, -3.194], [-2.555, 2.71, -1.916], [-2.555, 6.323, -1.916], [0.0, 2.71, -1.916], [-1.278, 5.42, -1.916], [1.278, 1.807, -1.916], [-1.278, 1.807, -1.916], [-1.278, 4.517, -0.639], [-3.832, 4.517, -0.639], [-1.278, 0.903, -0.639], [-2.555, 3.613, -0.639], [0.0, 0.0, -0.639], [0.0, 3.613, -0.639], [-2.555, 2.71, 0.639], [-2.555, 6.323, 0.639], [0.0, 2.71, 0.639], [-1.278, 5.42, 0.639], [-3.832, 5.42, 0.639], [-1.278, 1.807, 0.639], [-1.278, 4.517, 1.916], [-3.832, 4.517, 1.916], [-1.278, 0.903, 1.916], [-2.555, 3.613, 1.916], [-5.11, 3.613, 1.916], [0.0, 3.613, 1.916], [-2.555, 2.71, 3.194], [-2.555, 6.323, 3.194], [0.0, 2.71, 3.194], [-1.278, 5.42, 3.194], [1.278, 1.807, 3.194], [-1.278, 1.807, 3.194], [-1.278, 4.514, 4.47], [-1.274, 0.905, 4.467], [-3.828, 4.52, 4.469], [0.005, 3.613, 4.457], [0.005, 0.0, 4.461], [-2.554, 3.608, 4.46], [-2.552, 6.319, 5.749], [0.0, 2.707, 5.744], [-1.273, 1.805, 5.732], [1.279, 1.806, 5.738], [-1.275, 5.415, 5.738], [-2.553, 2.702, 5.748], [0.0, -0.003, 7.004], [-0.0, 3.612, 6.996], [-2.56, 3.609, 7.003], [-1.28, 0.899, 7.014], [-3.835, 4.511, 7.021], [-1.281, 4.507, 7.029], [-1.287, 1.823, 8.295], [1.274, 1.806, 8.304], [-1.284, 5.411, 8.311], [-2.567, 2.692, 8.316], [-0.01, 2.682, 8.308], [-2.554, 6.292, 8.326], [-0.002, 3.733, 9.402], [0.0, 0.122, 9.411], [-2.58, 3.694, 9.485], [1.274, 4.455, 9.487], [-3.841, 4.484, 9.554], [-1.285, 4.458, 9.59], [-1.132, 5.998, 11.3], [-1.159, 3.139, 11.47], [-3.867, 5.111, 11.467], [1.294, 4.099, 11.582], [-2.468, 4.195, 13.413], [-2.376, 6.866, 13.462], [0.05, 5.173, 13.499], [0.132, 2.397, 13.554], [1.366, 4.153, 15.471], [-1.228, 5.944, 15.535], [-3.711, 4.996, 15.511], [-1.274, 3.276, 15.5], [0.076, 2.345, 17.464], [-2.482, 4.151, 17.582], [-2.48, 6.866, 17.534], [0.078, 5.057, 17.516], [1.322, 4.127, 19.517], [-1.196, 5.946, 19.575], [-3.833, 5.07, 19.547], [-1.163, 3.18, 19.532]]}, "structure_relaxed_in_r2scan": {"lattice_angstrom": [[2.555, 3.613, 0.0], [-5.11, 3.613, 0.0], [-3.826, -0.016, 34.944]], "species": ["Pd", "Cu", "Cu", "Pd", "Pd", "Cu", "Cu", "Pd", "N", "N", "N", "B", "B", "B", "N", "N", "N", "B", "B", "B", "N", "N", "N", "B", "B", "B", "B", "B", "B", "N", "N", "N", "B", "B", "N", "N", "B", "N", "N", "N", "N", "B", "B", "B", "N", "N", "N", "B", "B", "B", "N", "N", "N", "B", "B", "B", "N", "N", "N", "B", "B", "B", "N", "N", "N", "B", "B", "B", "N", "N", "N", "B", "B", "B", "N", "N", "N", "B", "B", "B", "N", "N", "B", "B", "B", "N", "B", "B", "B", "N", "N", "N", "B", "B", "B", "N", "N", "N", "B", "B", "B", "N", "N", "N", "Pd", "Cu", "Cu", "Pd", "Pd", "Cu", "Cu", "Pd", "Pd", "Pd", "Cu", "Cu", "Pd", "Pd", "Cu", "Cu", "Pd", "Pd", "Cu", "Cu"], "cartesian_positions_angstrom": [[1.362, 4.164, -13.512], [-1.268, 3.305, -13.471], [-3.728, 5.028, -13.43], [-1.249, 5.972, -13.388], [0.027, 2.344, -11.549], [-2.586, 6.969, -11.428], [0.139, 5.016, -11.458], [-2.4, 4.246, -11.274], [-2.569, 2.676, -9.565], [-2.571, 6.316, -9.532], [0.001, 2.657, -9.469], [-1.319, 5.501, -9.518], [1.28, 1.917, -9.449], [-1.275, 1.927, -9.449], [-3.831, 4.499, -8.317], [1.27, 4.513, -8.307], [-1.29, 4.508, -8.317], [-0.003, 0.02, -8.323], [-2.563, 3.614, -8.317], [-0.008, 3.641, -8.32], [-2.559, 6.334, -7.021], [-2.562, 2.71, -7.017], [-0.008, 2.719, -7.014], [-1.287, 5.426, -7.027], [1.272, 1.819, -7.018], [-1.281, 1.821, -7.013], [-0.004, 3.619, -5.748], [-0.001, 0.001, -5.745], [-2.56, 3.615, -5.747], [-1.286, 4.523, -5.746], [-3.835, 4.524, -5.744], [-1.277, 0.907, -5.746], [1.278, 1.81, -4.466], [-1.282, 1.806, -4.47], [-2.561, 2.707, -4.469], [-0.003, 2.709, -4.468], [-1.283, 5.418, -4.467], [-2.555, 6.323, -4.466], [-1.278, 4.517, -3.194], [-3.832, 4.517, -3.194], [-1.278, 0.903, -3.194], [-2.555, 3.613, -3.194], [-5.11, 3.613, -3.194], [0.0, 3.613, -3.194], [-2.555, 2.71, -1.916], [-2.555, 6.323, -1.916], [0.0, 2.71, -1.916], [-1.278, 5.42, -1.916], [1.278, 1.807, -1.916], [-1.278, 1.807, -1.916], [-1.278, 4.517, -0.639], [-3.832, 4.517, -0.639], [-1.278, 0.903, -0.639], [-2.555, 3.613, -0.639], [0.0, 0.0, -0.639], [0.0, 3.613, -0.639], [-2.555, 2.71, 0.639], [-2.555, 6.323, 0.639], [0.0, 2.71, 0.639], [-1.278, 5.42, 0.639], [-3.832, 5.42, 0.639], [-1.278, 1.807, 0.639], [-1.278, 4.517, 1.916], [-3.832, 4.517, 1.916], [-1.278, 0.903, 1.916], [-2.555, 3.613, 1.916], [-5.11, 3.613, 1.916], [0.0, 3.613, 1.916], [-2.555, 2.71, 3.194], [-2.555, 6.323, 3.194], [0.0, 2.71, 3.194], [-1.278, 5.42, 3.194], [1.278, 1.807, 3.194], [-1.278, 1.807, 3.194], [-1.277, 4.516, 4.469], [-1.273, 0.901, 4.468], [-3.829, 4.515, 4.469], [0.001, 3.613, 4.469], [0.006, -0.004, 4.47], [-2.554, 3.609, 4.472], [-2.553, 6.33, 5.75], [0.009, 2.719, 5.748], [-1.27, 1.811, 5.749], [1.283, 1.81, 5.746], [-1.278, 5.424, 5.748], [-2.554, 2.711, 5.748], [0.0, 0.011, 7.017], [0.006, 3.626, 7.023], [-2.556, 3.616, 7.027], [-1.273, 0.913, 7.017], [-3.832, 4.521, 7.014], [-1.277, 4.517, 7.019], [-1.275, 1.837, 8.325], [1.283, 1.821, 8.32], [-1.276, 5.422, 8.322], [-2.556, 2.703, 8.317], [0.003, 2.706, 8.318], [-2.546, 6.306, 8.31], [0.012, 3.734, 9.456], [0.006, 0.111, 9.447], [-2.584, 3.684, 9.526], [1.284, 4.469, 9.476], [-3.835, 4.501, 9.531], [-1.284, 4.477, 9.567], [-1.104, 6.056, 11.278], [-1.116, 3.215, 11.464], [-3.845, 5.166, 11.428], [1.327, 4.157, 11.554], [-2.501, 4.18, 13.392], [-2.424, 6.849, 13.436], [0.038, 5.127, 13.477], [0.11, 2.366, 13.517], [1.369, 4.162, 15.439], [-1.226, 5.968, 15.475], [-3.724, 5.032, 15.478], [-1.245, 3.283, 15.456], [0.093, 2.383, 17.441], [-2.462, 4.188, 17.509], [-2.457, 6.904, 17.488], [0.098, 5.098, 17.463], [1.324, 4.153, 19.476], [-1.193, 5.958, 19.512], [-3.806, 5.082, 19.493], [-1.174, 3.217, 19.473]]}}], "notes_on_the_results": {"notes": ["the search could add or remove atoms at the chemical potentials given, as if from a reservoir, and the interface energy includes what that gained; had the two crystals been their only source, with pure elements left over, the same cells would give 3.61 J/m², or less if those elements reacted in turn"]}, "run_times": ["structure search with the learned potential PET-MAD, 3 runs (124 to 195 atoms): 784 to 1,260 s each on 16 vCPUs (AMD EPYC).", "r²SCAN relaxation in our DFT code, 3 runs (124 to 195 atoms): 270 to 926 s each on 16 vCPUs (Intel Xeon).", "r²SCAN single point in our DFT code (170 atoms): 1,321 s on 16 vCPUs (Intel Xeon).", "r²SCAN single point in our DFT code, 2 runs (124 to 195 atoms): 127 to 581 s each on 16 vCPUs (Intel Xeon)."]}